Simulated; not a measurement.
{"formula": "MgCd4Te5", "space_group": "I-4m2", "property": "point defect", "of": {"defect": "Cd on Mg's site"}, "method": {"name": "DD-RSH-CAM supercell at one k-point, with the atoms held where r²SCAN+rVV10 left them after a search in PBEsol, and corrected for its size", "program": "VASP 6.6.1, with our DFT code for the band gap and the permittivities, and pydefect 0.10.1 for the correction", "known_error": "This sort of defect wasn't checked systematically, but donors' levels deeper than 0.1 eV were 0.4 eV from measured ones on average, and anion vacancies' 0.2 eV."}, "notes": ["Charges from +2 to −2 were calculated, in a supercell of 50 atoms whose images lie 10.3 Å apart. There, at one mean-value k-point, away from Γ, VASP relaxed 16 defect structures with PBEsol, and then, with r²SCAN+rVV10, the best at each charge that the defect held. A relaxation stops, often at its first step in the second functional, once it is predicted to gain under 4 meV more in the first or 8 meV in the second, and that gain is counted. One that runs out of steps may have up to 50 meV left. The size correction (after Kumagai and Oba) uses a static permittivity of 9.6 to 9.7 by axis.", "An electron that might trap itself beside it wasn't sought. Only the nearest neighbours are listed, so longer bonds may be left out.", "The remaining notes are on the crystal's structure and ground state.", "The gap in r²SCAN+rVV10 is typically 20 to 30% too narrow, by our tests.", "With spin–orbit coupling a gap in r²SCAN+rVV10 is usually too narrow, so it needn't be nearer the real one than the gap without."], "structure": {"cell": {"a": 4.602, "c": 32.477}, "sites": [["Mg", "2a", 0, 0, 0], ["Cd", "4e", 0, 0, 0.1997], ["Cd", "4e", 0, 0, 0.4009], ["Te", "2c", 0, 0.5, 0.25], ["Te", "4f", 0, 0.5, 0.0484], ["Te", "4f", 0, 0.5, 0.6494]], "relaxed_in": "r²SCAN+rVV10", "starting_structure": "a calculated one, made by putting other elements into a structure from the Materials Project or the Crystallography Open Database and relaxing it with the learned potential PET-OMat"}, "values": {"host_band_gap_eV": 2.31, "stable_charges": [0], "transition_levels": []}, "ground_state": {"method": "r²SCAN+rVV10", "program": "our DFT code", "energy_above_hull_meV_per_atom": 1, "magnetic_order": "none"}, "notes_on_the_results": {"notes": ["VASP then ran DD-RSH-CAM on two of the defect's structures and on the perfect cell, with the atoms held. Those are the states that were stable in r²SCAN or might become so, and the hybrid hasn't tested any other charge. The valence-band top is the perfect cell's highest level, moved by r²SCAN's step from its k-point to the true top, and the gap of 2.3 eV is DD-RSH-CAM's by our DFT code. These values leave out spin–orbit coupling, which narrows the ground state's gap by 0.25 eV. DD-RSH-CAM's share of exact exchange falls from 100% at short range to 15% at long range, which is the inverse of the crystal's electronic permittivity, and is half way between at 0.4 Å.", "The defect is neutral at every Fermi level, with no level found in the gap. No positive state was found to be stable in the gap (though the crossing (+2/0) lies only 0.23 eV inside the valence band). No negative state was found to be stable in the gap.", "Counting from the valence-band top, the study from r²SCAN+rVV10's energies, in HSE06's gap of 1.9 eV, has no level in the gap.", "At a charge of 0, it has 4 Te at 2.81 Å, where Mg had 4 Te at 2.79 Å."]}, "run_times": {"this_property": ["Our DFT code, r²SCAN DFPT permittivity and Born charges with their ground state (10 atoms, 81 k-points, 200-point k-mesh for the density and further k-points of its own for the field's response): 7.5 min on 4 vCPUs (Intel Xeon 6975P-C).", "Our DFT code, RPA@r²SCAN dielectric matrix at one q-point with its ground state (10 atoms, 9 k-points, 1,435 empty bands, 150 eV screening cutoff): 90 s on 16 vCPUs (AMD EPYC).", "Our DFT code, DD-RSH-CAM single point (10 atoms, 49 k-points): 89 s on 16 vCPUs (Intel Xeon).", "Our DFT code, r²SCAN single point, 2 runs (10 atoms): 7 s (25 k-points) and 15 s (128 k-points) on 4 vCPUs (Intel Xeon Platinum 8488C).", "Our DFT code, r²SCAN single point with band energies, 3 runs (10 atoms): from 10 s (25 k-points, bands at 3 k-points) to 24 s (25 k-points, bands at 49 k-points) on 4 vCPUs, summing to 45 s.", "Our DFT code, HSE06 single point (10 atoms, 25 k-points): 37 s on 16 vCPUs (AMD EPYC).", "Our DFT code, r²SCAN DFPT Γ-point phonons, permittivity and Born charges with their ground state (10 atoms, 49 k-points, 200-point k-mesh for the density and further k-points of its own for the field's response): 3.2 min on 4 vCPUs (AMD EPYC 9R45).", "pydefect, finite-size charge corrections, 14 runs: 2 to 3 s each on 4 vCPUs, summing to 30 s.", "Its runs, timed or not, include those on the perfect crystal, and the semilocal search for the defect's structures."]}}